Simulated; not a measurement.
{"formula": "CuZnSi2O6", "space_group": "C2/c", "property": "altermagnetism and spin splitting", "method": {"name": "r²SCAN+U (U = 3 eV on Cu)", "program": "dft", "known_error": "Its classing of a given order agreed with a second analysis for all 137 antiferromagnets in our tests, so it is as sure as the calculated order and structure."}, "notes": ["These values belong to the calculated collinear order, which may well not be the real one, and another order would have others.", "The remaining notes are on the crystal's structure and ground state.", "In our tests on ten oxides and oxychlorides of divalent Cu, the gap in r²SCAN with a U missed measured ones by 0.4 eV on average, and was from 1.0 too narrow to 0.4 too wide.", "r²SCAN+U can choose the wrong magnetic order, or give one to a crystal that really has none."], "structure": {"cell": {"a": 9.839, "b": 9.277, "c": 5.236, "beta": 112.2}, "sites": [["Cu", "4e", 0, 0.103, 0.25], ["Zn", "4e", 0, 0.7631, 0.25], ["Si", "8f", 0.1992, 0.4141, 0.2417], ["O", "8f", 0.1208, 0.0899, 0.634], ["O", "8f", 0.1229, 0.2615, 0.1273], ["O", "8f", 0.148, 0.4714, 0.4854]], "relaxed_in": "r²SCAN+U (U = 3 eV on Cu)", "starting_structure": "a calculated one from the Materials Project"}, "values": {"is_altermagnet": false, "largest_spin_moment_within_a_sphere_μB": 0.76}, "ground_state": {"method": "r²SCAN+U", "program": "dft", "energy_above_hull_meV_per_atom": 39, "magnetic_order": "antiferromagnetic"}, "notes_on_the_results": {"notes": ["In the calculated order, spins are opposed in all of the Cu–Cu pairs at 3.24 Å. The real crystal's pattern can be another.", "It isn't an altermagnet, since an inversion takes one spin's atoms to the other's, which makes the two spins' bands the same at every k-point. None of the orders that were searched is one."]}}